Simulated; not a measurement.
{"formula": "KAgMgS2", "space_group": "P2/c", "property": "electric field gradients and quadrupole couplings", "method": {"name": "r²SCAN+rVV10", "program": "dft", "known_error": "In our tests on 74 crystals, 83 quadrupole couplings of various elements lay typically 10% from the measured ones, and within 25% four times in five, though small ones can be far off."}, "notes": ["The gradients are for atoms at rest. Vzz is the tensor's principal value of largest size. A coupling is the size of eQVzz/h, for the isotope's tabulated quadrupole moment Q (Stone, IAEA, INDC(NDS)-0833, 2021).", "The remaining notes are on the crystal's structure and ground state.", "r²SCAN+rVV10 puts Cu's and Ag's filled d levels too high, so such a compound's gap is typically 0.6 to 1.1 eV too narrow, and can close."], "structure": {"cell": {"a": 7.188, "b": 5.886, "c": 6.139, "beta": 109.46}, "sites": [["K", "2e", 0, 0.2646, 0.25], ["Ag", "2b", 0.5, 0.5, 0], ["Mg", "2f", 0.5, 0.9982, 0.25], ["S", "4g", 0.2726, 0.1975, 0.9118]], "relaxed_in": "r²SCAN+rVV10", "starting_structure": "a calculated one from the Alexandria database"}, "values": {"sites": {"K": {"Vzz_1e21_V_per_m2": 1.15, "asymmetry": 0.74, "isotope": "39K", "quadrupole_coupling_size_MHz": 1.67, "highest_NQR_line_MHz": 0.908}, "Ag": {"Vzz_1e21_V_per_m2": -23.5, "asymmetry": 0.36}, "Mg": {"Vzz_1e21_V_per_m2": 1.22, "asymmetry": 0.03, "Vzz_axis": "along b", "isotope": "25Mg", "quadrupole_coupling_size_MHz": 5.87, "highest_NQR_line_MHz": 1.76}, "S": {"Vzz_1e21_V_per_m2": 5.21, "asymmetry": 0.34, "isotope": "33S", "quadrupole_coupling_size_MHz": 8.74, "highest_NQR_line_MHz": 4.45}}}, "ground_state": {"method": "r²SCAN+rVV10", "program": "dft", "energy_above_hull_meV_per_atom": 34, "magnetic_order": "none"}, "run_times": {"this_property": ["r²SCAN+rVV10 single point with electric field gradients (10 atoms, 160 k-points): 5 s on 16 vCPUs (AMD EPYC)."]}}